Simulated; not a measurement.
{"formula": "TlPO4", "space_group": "Cmcm", "property": "lattice thermal conductivity", "of": {"temperature_K": 600}, "method": {"name": "the phonons' Boltzmann equation with three-phonon, four-phonon and isotope scattering, and wave-like tunnelling between branches, on forces from r²SCAN", "program": "The DFT code, phono3py 4.13 and FourPhonon 1.3, with our own scripts for the force constants", "known_error": "In our test of r²SCAN near 300 K on 7 crystals with such strongly damped phonons, it was typically a factor of 1.4 from the measured value, and mostly too low."}, "notes": ["The conductivity is a mean over directions, for the perfect lattice as it is at 0 K, whether or not that survives to this temperature.", "The force constants were fitted to the forces in 118 randomly displaced supercells, with Born charges found by perturbation theory with r²SCAN.", "The strongest bonds set the cubic forces' share, which says little of a loosely held atom.", "The carriers' medians are weighted by the heat that each mode carries, and that of the free path needn't be the product of the other two. These medians follow whichever modes still carry the heat, so more scattering can raise them.", "Branches are counted from the lowest at each wavevector.", "The phonons' mesh has 630 wavevectors, and a listed mode's share of the heat is that of all its equivalent wavevectors together. The modes nearest Γ also stand for the longer waves that the mesh misses, so their shares, and those of the lowest frequencies, depend on the mesh. The four-phonon rates are sampled at random, so the lifetime and share of a mode that is scattered mostly that way can be far off.", "Tunnelling between branches is in the conductivity, and is left out of the shares of the heat and of the medians.", "An element's sites are numbered in the order in which the structure lists them.", "Wavevectors q are in the reciprocal axes of the conventional cell.", "The vibrations are calculated without spin–orbit coupling, which can shift them with such heavy atoms.", "The remaining notes are on the crystal's structure and ground state.", "The gap in r²SCAN is typically 20 to 30% too narrow, by our tests."], "caution": "Some of these results are doubtful; see the notes after them.", "values": {"conductivity_W_per_m_K": 1.7, "conductivity_by_axis_W_per_m_K": {"a": 2.2, "b": 1.2, "c": 1.7}, "isotopically_pure_conductivity_W_per_m_K": 1.7, "conductivity_in_100_nm_grains_W_per_m_K": 1.5, "conductivity_by_axis_within_one_100_nm_grain_W_per_m_K": {"a": 2.0, "b": 1.1, "c": 1.5}, "frequency_below_which_heat_is_carried_in_100_nm_grains_cm-1": {"50%": 62, "90%": 286}, "percent_of_heat_by_the_lowest_three_branches_in_100_nm_grains": 54, "lattice_thermal_diffusivity_mm2_per_s": 0.61, "isochoric_heat_capacity_MJ_per_m3_K": 2.77, "heat_carriers": {"median_free_path_nm": 4.4, "median_speed_km_per_s": 2.1, "median_lifetime_ps": 2.3, "percent_of_heat_capacity_that_carries_half_the_heat": 2.3}, "frequency_below_which_heat_is_carried_cm-1": {"50%": 57, "90%": 240}, "percent_of_heat_by_frequency_cm-1": {"0 to 100": 76, "100 to 200": 11, "200 to 300": 5, "300 to 400": 2, "400 to 500": 1, "500 to 600": 1, "over 600": 5}, "percent_of_heat_by_branch": {"1": 17, "2": 24, "3": 16, "4": 13, "5": 5, "6": 4, "7 to 36": 20}, "modes_that_carry_the_most_heat": [{"branch": 2, "at": "q = (0, 0, 1/7)", "equivalent_wavevectors": 2, "frequency_cm-1": 16, "speed_km_per_s": 2.4, "lifetime_ps": 41, "percent_of_heat": 2.5}, {"branch": 2, "at": "q = (1/9, 1/5, 1/7)", "equivalent_wavevectors": 8, "frequency_cm-1": 30, "speed_km_per_s": 2.2, "lifetime_ps": 13, "percent_of_heat": 2.4}, {"branch": 1, "at": "q = (1/9, 0, 0)", "equivalent_wavevectors": 2, "frequency_cm-1": 14, "speed_km_per_s": 2.1, "lifetime_ps": 47, "percent_of_heat": 2.3}, {"branch": 2, "at": "q = (1/9, 0, 1/7)", "equivalent_wavevectors": 4, "frequency_cm-1": 23, "speed_km_per_s": 2.4, "lifetime_ps": 18, "percent_of_heat": 2.0}, {"branch": 2, "at": "q = (1/9, 0, 0)", "equivalent_wavevectors": 2, "frequency_cm-1": 19, "speed_km_per_s": 2.8, "lifetime_ps": 22, "percent_of_heat": 1.9}, {"branch": 3, "at": "q = (0, 1/5, 0)", "equivalent_wavevectors": 2, "frequency_cm-1": 30, "speed_km_per_s": 3.7, "lifetime_ps": 9.3, "percent_of_heat": 1.9}, {"branch": 2, "at": "q = (0, 1/5, 0)", "equivalent_wavevectors": 2, "frequency_cm-1": 19, "speed_km_per_s": 2.1, "lifetime_ps": 26, "percent_of_heat": 1.6}, {"branch": 4, "at": "q = (1/9, 1/5, 0)", "equivalent_wavevectors": 4, "frequency_cm-1": 45, "speed_km_per_s": 4.5, "lifetime_ps": 3.3, "percent_of_heat": 1.4}], "heat_capacity_weighted_anharmonic_linewidth_percent_of_frequency": 7.2, "cubic_forces_at_classical_thermal_displacements_percent_of_harmonic": 19, "four_phonon_percent_of_heat_carrying_phonons_scattering": 31, "tunnelling_percent_of_conductivity": 23}, "structure": {"cell": {"a": 5.441, "b": 8.097, "c": 7.151}, "sites": [["Tl", "4a", 0, 0, 0], ["P", "4c", 0, 0.3546, 0.25], ["O", "8f", 0, 0.2577, 0.0673], ["O", "8g", 0.2335, 0.467, 0.25]], "relaxed_in": "r²SCAN", "starting_structure": "a measured one from the Crystallography Open Database"}, "ground_state": {"method": "r²SCAN", "program": "dft", "energy_above_hull_meV_per_atom": 0, "magnetic_order": "none"}, "notes_on_the_results": {"notes": ["The conductivity would be 46% higher without four-phonon scattering, and 1% lower in the relaxation-time approximation.", "Our own correction for the longest sound waves, which phono3py's mesh samples poorly, gives 8% of the conductivity.", "The grains' walls are taken to scatter every phonon. The conductivity in grains includes 0.39 W/(m K) of tunnelling, which was calculated again with the walls' scattering added to the modes' widths. The values by axis within one grain include tunnelling.", "Tunnelling isn't calculated again for the mean values without four-phonon scattering and with one isotope of each element, but is held at 0.39 W/(m K).", "By the fitted force constants, the lowest optical mode at Γ is 36 cm⁻¹, with 86% of its kinetic energy on O (56% on O1 and 31% on O2); and the lowest mode of the waves that double the cell, at q = (0, 0, 1/2), is 32 cm⁻¹, moving the atoms mostly along a, with 81% of its kinetic energy on Tl and 18% on O (14% on O2). Under 40 cm⁻¹ the fit can be off by tens of cm⁻¹, and can hide a weak instability. A mode can be low because its atoms are heavy, so these shares needn't show which atom is held most loosely.", "At 600 K its phonons are strongly damped. Heat then also shifts their frequencies, which is left out, and can change the value by a third or more.", "A separate calculation of its harmonic spectrum, by frozen waves, found no imaginary mode at its own wavevectors."]}, "run_times": {"this_property": ["Drawing of randomly displaced supercells: 2 s on 4 vCPUs (Intel Xeon).", "r²SCAN single point, 68 runs: from 7 s (60 atoms, 2×2×2 k-mesh) to 15 s (60 atoms, 18 k-points) on 16 vCPUs (AMD EPYC), summing to 10 min.", "r²SCAN single point, 54 runs: from 12 s (36 atoms, 2×2×2 k-mesh) to 24 s (36 atoms, 16 k-points) on 4 vCPUs (AMD EPYC), summing to 17 min.", "r²SCAN DFPT permittivity and Born charges with their ground state (12 atoms, 96 k-points, further k-points of its own for the field's response): 2.2 min on 4 vCPUs (AMD EPYC 7R13).", "phono3py and FourPhonon, phonon Boltzmann transport with three-phonon scattering and randomly sampled four-phonon processes, after a fit of force constants to given forces (12 atoms, 630 three-phonon q-points): 3.1 min on 16 vCPUs (Intel Xeon).", "Together these used 4.9 vCPU-hours."]}}